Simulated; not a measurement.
{"formula": "RbAg2MnBr6", "space_group": "P1", "property": "band gap", "method": {"name": "HSE06, without phonons or spin–orbit coupling", "program": "dft", "known_error": "In our tests HSE06 left no gap in two magnets that are measured to have one of about 1 eV or more."}, "notes": ["The calculation keeps the crystal's symmetry, so it could miss a gap that needs orbitals or charges to order, or atoms to pair.", "The remaining notes are on the crystal's structure and ground state.", "r²SCAN+U+rVV10 can choose the wrong magnetic order, or give one to a crystal that really has none."], "caution": "Some of these results are doubtful; see the notes after them.", "values": {"band_gap_eV": 0.0, "sizes_of_the_largest_moments_within_atomic_spheres_μB": {"Mn": 4.48, "Ag": 0.17, "Br": 0.12}}, "structure": {"cell": {"a": 7.389, "b": 7.117, "c": 7.157, "alpha": 67.9, "beta": 69.72, "gamma": 60.38}, "sites": [["Rb", "1a", 0, 0, 0], ["Ag", "1a", 0.264, 1.201, 0.3043], ["Ag", "1a", 0.6965, 0.7381, 0.7885], ["Mn", "1a", 0.6904, 0.458, 0.3996], ["Br", "1a", -0.0206, 0.4284, 0.5861], ["Br", "1a", 0.428, 0.7902, 0.5729], ["Br", "1a", 0.4649, 1.0723, 0.9598], ["Br", "1a", 0.4533, 0.4929, 0.182], ["Br", "1a", 0.9604, 0.5302, 0.0583], ["Br", "1a", 0.8789, 1.0308, 0.4895]], "relaxed_in": "r²SCAN+U+rVV10 (U = 1.7 eV on Mn)", "starting_structure": "a calculated one from the Alexandria database"}, "ground_state": {"method": "r²SCAN+U+rVV10", "program": "dft", "energy_above_hull_meV_per_atom": 67, "band_gap_eV": 0.0, "magnetic_order": "ferromagnetic", "kind_of_order_is_decided_in_this_method": false}, "notes_on_the_results": {"notes": ["It isn't counted as a half-metal in HSE06: the minority spin has a gap of 3.09 eV, but the Fermi level lies at or beyond its lower edge.", "HSE06's run for the gap ends with other moments than the ground state's: the net moment per formula unit goes from 4.84 to 4.20 μB.", "The remaining notes are on the crystal's structure and ground state.", "The crystal's relaxation moved far from the starting structure.", "The magnetic order is undecided, since the lowest states are too close to rank with confidence.", "The crystal comes out as a metal with its U, which suits insulators: a U favours moments, and an order of charges or orbitals that would open a gap can be missed."]}, "run_times": {"this_property": ["HSE06 single point with band energies, 2 runs (10 atoms, 60 k-points, bands at 12 k-points, spin-polarised): 73 to 91 s each on 32 vCPUs (Intel Xeon).", "PBEsol+U single point, 2 runs (10 atoms, 8 k-points, spin-polarised): 6 to 7 s each on 4 vCPUs (AMD EPYC).", "PBEsol+U search for the lowest filling of the orbitals (10 atoms, 8 k-points, spin-polarised, light settings): 6 s on 4 vCPUs (AMD EPYC).", "Together these used 89 vCPU-minutes."]}}